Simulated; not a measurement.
{"formula": "V2MnCoIr2Ga2", "space_group": "P-4m2", "property": "orbital make-up of the electronic states", "method": {"name": "r²SCAN, with Löwdin's projections of the states", "program": "our DFT code", "known_error": "In our tests on 61 crystals, our DFT code and VASP agreed within 0.05 eV on a centre and 1 point on a share nine times in ten, but another choice of orbitals often changes a share by 10 to 60% of itself, and typically moves a centre by 0.1 eV, or by 0.3 for an early metal's d and 0.7 for a metal's p."}, "notes": ["Our DFT code projects the states on free atoms' orbitals, made orthogonal by Löwdin's method, and our own script averages over energy, so counts and shares are approximate.", "A shell's centre is the mean energy of the middle 80% of its filled states, over all its element's atoms, and its marks are the means around their 10% and 90% points. Its count includes its share of the bonds, so a formally empty shell has one too.", "Energies are from the Fermi level, and states are counted down to −12 eV, or −17 for V 3d, Ga 4s and Ga 4p. A shell may have gaps between its marks, so its centre is a mean and needn't be a level. Weight in a distant band can pull a mark far out, and the centre too.", "Densities of states are of both spins, and are converged to about 5%, except beside narrow peaks and in dips. Those at the Fermi level are averaged over about 0.1 eV, so beside a steep edge they take in its tail.", "The rest of the states lies in shells that aren't named, such as most elements' outer s, or in no orbital, as between the atoms. Most metals' empty p shells aren't projected on, so their neighbours' counts and shares take in part of that weight.", "These states are calculated without spin–orbit coupling, which would split Ir 5d.", "The remaining notes are on the crystal's structure and ground state.", "r²SCAN puts the magnetic metals Cr, Fe and Co too low in energy beside many of their compounds, so one that has been made can seem unstable, most of all where that element is among its competing phases.", "r²SCAN can give a metal moments that are too large, or that the real one lacks, and can choose the wrong order."], "values": {"filled_shells": {"V 3d": {"electrons_per_atom": 3.9, "centre_eV": -2.59, "lower_mark_eV": -5.3, "upper_mark_eV": -0.5}, "Mn 3d": {"electrons_per_atom": 5.7, "centre_eV": -2.71, "lower_mark_eV": -4.8, "upper_mark_eV": -0.7}, "Co 3d": {"electrons_per_atom": 7.8, "centre_eV": -2.5, "lower_mark_eV": -4.5, "upper_mark_eV": -1.2}, "Ir 5d": {"electrons_per_atom": 8.0, "centre_eV": -3.86, "lower_mark_eV": -5.7, "upper_mark_eV": -1.8}, "Ga 4s": {"electrons_per_atom": 1.2, "centre_eV": -8.26, "lower_mark_eV": -10.0, "upper_mark_eV": -3.4}, "Ga 4p": {"electrons_per_atom": 2.7, "centre_eV": -4.37, "lower_mark_eV": -6.9, "upper_mark_eV": -1.4}}, "states_at_the_fermi_level_per_eV_per_atom": 0.5, "mean_states_per_eV_per_atom_in_ranges_from_the_fermi_level": {"−1.5 to 0 eV": 0.59, "−0.3 to 0 eV": 0.55, "0 to 0.3 eV": 0.56, "0 to 1.5 eV": 1.01}, "shares_at_the_fermi_level_percent": {"V 3d": 42, "Mn 3d": 21, "Ir 5d": 19, "Ga 4p": 7, "Co 3d": 4, "Ga 4s": 1, "the rest": 6}, "states_at_the_fermi_level_per_eV_per_atom_of_its_element": {"V 3d": 0.85, "Mn 3d": 0.82, "Co 3d": 0.17, "Ir 5d": 0.38, "Ga 4s": 0.021, "Ga 4p": 0.13}}, "structure": {"cell": {"a": 4.208, "c": 6.021}, "sites": [["V", "2g", 0, 0.5, 0.2472], ["Mn", "1a", 0, 0, 0], ["Co", "1c", 0.5, 0.5, 0.5], ["Ir", "1b", 0.5, 0.5, 0], ["Ir", "1d", 0, 0, 0.5], ["Ga", "2g", 0, 0.5, 0.7403]], "relaxed_in": "r²SCAN", "starting_structure": "a calculated one from the Open Quantum Materials Database"}, "ground_state": {"method": "r²SCAN", "program": "our DFT code", "energy_above_hull_meV_per_atom": 24, "magnetic_order": "ferrimagnetic"}, "notes_on_the_results": {"notes": ["Within 1.5 eV of the Fermi level the density of states, per eV and atom and averaged over about 0.1 eV, is highest (1.56) at +1.40 eV. Within 1.5 eV of the Fermi level it is lowest (0.27) at −0.85 eV."]}, "run_times": {"this_property": ["Our DFT code, r²SCAN single point with density of states (8 atoms, 486 k-points, 2,816-point k-mesh for the density of states, spin-polarised): 76 s on 16 vCPUs (AMD EPYC)."]}}